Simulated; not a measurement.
{"formula": "NbCuGe", "space_group": "Pnma", "property": "orbital make-up of the electronic states", "method": {"name": "r²SCAN, with Löwdin's projections of the states", "program": "our DFT code", "known_error": "In our tests on 61 crystals, our DFT code and VASP agreed within 0.05 eV on a centre and 1 point on a share nine times in ten, but another choice of orbitals often changes a share by 10 to 60% of itself, and typically moves a centre by 0.1 eV, or by 0.3 for an early metal's d and 0.7 for a metal's p."}, "notes": ["Our DFT code projects the states on free atoms' orbitals, made orthogonal by Löwdin's method, and our own script averages over energy, so counts and shares are approximate.", "A shell's centre is the mean energy of the middle 80% of its filled states, over all its element's atoms, and its marks are the means around their 10% and 90% points. Its count includes its share of the bonds, so a formally empty shell has one too.", "Energies are from the Fermi level, and states are counted down to −12 eV, or −17 for Nb 4d, Ge 4s and Ge 4p. A shell may have gaps between its marks, so its centre is a mean and needn't be a level. Weight in a distant band can pull a mark far out, and the centre too.", "Densities of states are of both spins, and are converged to about 5%, except beside narrow peaks and in dips. Those at the Fermi level are averaged over about 0.1 eV, so beside a steep edge they take in its tail.", "The rest of the states lies in shells that aren't named, such as most elements' outer s, or in no orbital, as between the atoms. Most metals' empty p shells aren't projected on, so their neighbours' counts and shares take in part of that weight."], "values": {"filled_shells": {"Nb 4d": {"electrons_per_atom": 4.4, "centre_eV": -2.61, "lower_mark_eV": -6.6, "upper_mark_eV": -0.7}, "Cu 3d": {"electrons_per_atom": 9.7, "centre_eV": -4.01, "lower_mark_eV": -5.1, "upper_mark_eV": -2.6}, "Ge 4s": {"electrons_per_atom": 1.3, "centre_eV": -10.08, "lower_mark_eV": -11.3, "upper_mark_eV": -5.6}, "Ge 4p": {"electrons_per_atom": 3.2, "centre_eV": -4.14, "lower_mark_eV": -6.5, "upper_mark_eV": -1.6}}, "states_at_the_fermi_level_per_eV_per_atom": 0.095, "mean_states_per_eV_per_atom_in_ranges_from_the_fermi_level": {"−1.5 to 0 eV": 0.47, "−0.3 to 0 eV": 0.21, "0 to 0.3 eV": 0.2, "0 to 1.5 eV": 0.54}, "shares_at_the_fermi_level_percent": {"Nb 4d": 72, "Ge 4p": 12, "Cu 3d": 10, "Ge 4s": 1, "the rest": 5}, "states_at_the_fermi_level_per_eV_per_atom_of_its_element": {"Nb 4d": 0.21, "Cu 3d": 0.028, "Ge 4s": 0.003, "Ge 4p": 0.034}}, "structure": {"cell": {"a": 6.381, "b": 3.736, "c": 7.411}, "sites": [["Nb", "4c", 0.0159, 0.25, 0.1652], ["Cu", "4c", 0.1584, 0.25, 0.5723], ["Ge", "4c", 0.283, 0.25, 0.8784]], "relaxed_in": "r²SCAN", "starting_structure": "a calculated one from the Alexandria database"}, "ground_state": {"method": "r²SCAN", "program": "our DFT code", "energy_above_hull_meV_per_atom": 15, "magnetic_order": "none"}, "notes_on_the_results": {"notes": ["Within 1.5 eV of the Fermi level the density of states, per eV and atom and averaged over about 0.1 eV, is highest (0.85) at +0.90 eV. Within 1.5 eV of the Fermi level it is lowest (0.072) at +0.05 eV.", "The remaining notes are on the crystal's structure and ground state.", "The crystal lies 15 meV per atom above another structure of this formula, one from OQMD in space group P4/nmm."]}, "run_times": {"this_property": ["Our DFT code, r²SCAN single point with density of states (12 atoms, 300 k-points, 1,782-point k-mesh for the density of states): 46 s on 16 vCPUs (Intel Xeon)."]}}